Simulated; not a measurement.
{"formula": "Ni3GeTe2", "space_group": "P6_3/mmc", "property": "one free layer's structure and bands, and the energy to peel it off the crystal", "method": {"name": "r²SCAN+rVV10", "program": "dft", "known_error": "In our tests its exfoliation energies lay within the wide scatter of measurements for three crystals and 35% under the one measurement for a fourth, and of gapless layers only graphene has been compared, whose work function it put 0.3 eV too low."}, "notes": ["The layer's values leave out spin–orbit coupling.", "The shortest contact between the crystal's layers is Te–Te.", "The layer was relaxed with about 14 Å of vacuum between its images, keeping its symmetry, and wasn't tested for distortions or unstable vibrations. Its cell is converged to about 0.3% by its stress, with any steps made between relaxations in fixed cells.", "The space group and the ground state are the bulk crystal's, as are the sizes of the errors in the later notes, though their warnings about the method hold for the layer too."], "structure": {"free_layer": {"layer_group_in_its_standard_setting": "p-6m2", "cell": {"a": 3.895, "b": 3.895, "gamma": 120.0}, "columns": ["element", "x", "y", "height_Å"], "atoms": [["Ni", 0.0, 0.0, -1.334], ["Ni", 0.6667, 0.3333, 0.0], ["Ni", 0.0, 0.0, 1.334], ["Ge", 0.3333, 0.6667, 0.0], ["Te", 0.6667, 0.3333, -2.576], ["Te", 0.6667, 0.3333, 2.576]], "relaxed_in": "r²SCAN+rVV10"}, "bulk_crystal": {"cell": {"a": 3.902, "c": 16.48}, "sites": [["Ni", "2c", "1/3", "2/3", 0.25], ["Ni", "4e", 0, 0, 0.1689], ["Ge", "2d", "1/3", "2/3", 0.75], ["Te", "4f", "1/3", "2/3", 0.0942]], "relaxed_in": "r²SCAN+rVV10", "starting_structure": "a calculated one from the Open Quantum Materials Database"}}, "values": {"exfoliation_energy_meV_per_Å2": 30.0, "exfoliation_energy_meV_per_atom": 66, "layer_band_gap_eV": 0.0, "layer_states_at_fermi_level_per_eV_per_atom": 0.52, "layer_work_function_eV": 4.44, "layer_magnetic_order": "none", "layer_thickness_between_outermost_nuclei_Å": 5.15, "layer_strain_when_freed_percent": -0.2, "layer_spacing_in_the_crystal_Å": 8.24, "shortest_contact_between_layers_Å": 3.84}, "ground_state": {"method": "r²SCAN+rVV10", "program": "dft", "energy_above_hull_meV_per_atom": 6, "magnetic_order": "none"}, "run_times": {"this_property": ["r²SCAN+rVV10 single point, 9 runs: from 13 s (6 atoms, 196 k-points, cell with vacuum) to 2.5 min (12 atoms, 784 k-points) on 4 vCPUs, summing to 8.0 min.", "r²SCAN+rVV10 relaxation in a fixed cell, 3 runs (6 atoms, 196 k-points, cell with vacuum): from 13 s (4 steps) to 17 s (3 steps) on 4 vCPUs, summing to 46 s.", "r²SCAN+rVV10 single point with band energies (6 atoms, 196 k-points, bands at 114 k-points, cell with vacuum): 13 s on 16 vCPUs (AMD EPYC).", "Together these used 38 vCPU-minutes."]}}